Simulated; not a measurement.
{"subject": "4H-SiC with O on 1.56% of the C sites (7.6×10²⁰ cm⁻³)", "series": ["Dopants on 1.56% of the C sites of 4H-SiC (7.6×10²⁰ cm⁻³)", "O on C in 4H-SiC"], "host": {"name": "4H-SiC", "space_group": "P6_3mc", "conventional_vectors_ang": {"a": [1.539, -2.665, 0.0], "b": [-3.078, 0.0, 0.0], "c": [0.0, 0.0, -10.077]}, "about": "Its lattice was relaxed beforehand in our DFT code, with r²SCAN.", "conduction_edge_at": "M", "valence_edge_at": "Γ"}, "cell": {"about": "One neutral dopant in a periodic cell with the undoped lattice, so the dopants form an ordered array, all of them substitutional, with no pairs, clusters or compensating defects. It doesn't show whether so much can be dissolved, or how much of it would be active in a real sample. In particular, one neutral dopant can't form a negative DX centre by taking another's electron.", "formula": "Si64C63O", "nearest_dopants_apart_ang": 10.1, "vectors_ang": [[0.0, 0.0, 10.077], [12.311, 0.0, 0.0], [-6.156, 10.662, 0.0]]}, "structure": {"method": "r²SCAN in VASP 6.6.1 (our patched build), on a k-mesh of 3×3×3, through Γ, with our own optimiser. PBEsol first relaxed 12 starts with no symmetry in a cell of 72 atoms: the dopant on each of the 2 distinct sites, and on the best one or two, with its neighbours moved out or in, with a bond broken in either of two ways, and shaken. r²SCAN then relaxed the lowest few there, each with the symmetry that it nearly had, and the best once more with no symmetry and a bond stretched. The lowest, and up to three others that might be lower at this concentration, were then relaxed in this cell. A form with less symmetry is taken only if it's lower by about 0.03 eV. In r²SCAN, a dopant whose valence differs from the replaced atom's began with a moment, and unless one is given lost it, or was lower without it. A hybrid's own relaxation, which wasn't run, might trap a carrier that this leaves free. This form came from a start that we added for this case, in this cell. ", "known_error": "The search can miss a lower form for a dopant with two or more spare electrons. ", "site": "C 2a, beside 4 Si (quasi-cubic)", "point_group": "m", "keeps_the_site's_symmetry": false, "dopant's_move_ang": 0.71, "bonds_ang": ["Si 1.676", "Si 1.676", "Si 2.399", "Si 2.399"], "the_replaced_atom's_bonds_ang": ["Si 1.886", "Si 1.886", "Si 1.886", "Si 1.889"], "atoms_near_the_dopant_ang": ["O 0.000 0.000 0.000", "Si -1.183 -0.683 0.971", "Si 0.378 0.219 -1.618", "Si 2.065 -0.407 1.151", "Si 0.680 1.992 1.151", "C 0.472 -1.541 -2.153", "C -1.099 1.179 -2.153", "C -2.650 0.275 0.402", "C -1.087 -2.432 0.402", "Si -2.619 0.281 -1.491", "Si -1.066 -2.409 -1.491", "C -0.964 2.862 0.438", "C 1.997 -2.266 0.438", "C 1.973 1.139 -2.038", "C -1.017 -0.587 2.865", "Si -1.032 2.928 -1.457", "Si 2.020 -2.358 -1.457", "Si -2.557 2.047 1.049", "Si 0.494 -3.238 1.049", "Si 0.513 0.296 3.570", "C -2.597 -1.499 -2.107", "C 3.627 0.319 0.427", "C 2.089 2.982 0.427", "C 2.066 -0.599 3.015", "C 0.514 2.089 3.015", "Si 3.561 0.283 -1.449", "Si 2.026 2.943 -1.449"], "other_forms": [{"energy_over_it_eV": 0.08, "site": "C 2a, beside 4 Si (quasi-cubic)", "point_group": "m", "keeps_the_site's_symmetry": false, "dopant's_move_ang": 0.72, "bonds_ang": ["Si 1.676", "Si 1.676", "Si 2.404", "Si 2.408"]}, {"energy_over_it_eV": 0.18, "site": "C 2a, beside 4 Si (quasi-cubic)", "point_group": "m", "keeps_the_site's_symmetry": false, "dopant's_move_ang": 0.57, "bonds_ang": ["Si 1.791", "Si 1.831", "Si 1.831", "Si 2.627"]}, {"energy_over_it_eV": 0.39, "site": "C 2a, beside 4 Si (quasi-cubic)", "point_group": "3m", "keeps_the_site's_symmetry": true, "dopant's_move_ang": 0.07, "bonds_ang": ["Si 1.907", "Si 2.037", "Si 2.037", "Si 2.037"]}], "notes": ["Another site or form lies close, and the other methods might prefer it."]}, "lattice_strain": {"method": "r²SCAN in VASP 6.6.1 (our patched build): the doped cell's stress, less the undoped cell's and corrected for the plane waves' cutoff and the forces left on its atoms, over the host's stiffness. This is the strain that would free the cell, to first order, averaged over the dopant's orientations. It includes the free carriers' own effect. The bands below are at the undoped lattice, and the gap's further change is the undoped host's under this strain, in r²SCAN.", "known_error": "Against measured lattices, for 17 dopants in Si, Ge, diamond, GaAs, GaSb and two oxides, the median error in the strain over the dopants' density was 0.25 Å³, or 9%, with every sign right, which passed our check. In those oxides, Nb's in SrTiO₃ was 1% too large, and Sn's in In₂O₃ 37% too small. It has no layered host.", "mean_linear_strain_percent": 0.071, "by_axis_percent": {"across c": 0.036, "along c": 0.142}, "linear_strain_over_the_dopants'_density_ang3": 0.94, "gap's_further_change_eV": -0.008}, "bands": {"method": "Each method is a self-consistent run in VASP 6.6.1 (our patched build) on the structure above, with a Gaussian smearing of 0.08 eV and no spin–orbit coupling. Our own script unfolds its orbitals by projecting them on the host's Bloch states. A doped cell's band edge is where most of the weight of the host's edge state has gone, so the dopant's own states may lie in the gap beyond it. Where the dopant splits degenerate states, an edge or valley is the mean of those that fold onto one k-point of the cell. Changes are from the same cell with no dopant, and an edge's own shift is against the mean potential at the cores of the host's atoms beyond the dopant's neighbours. A share on an atom is that of the weight within all the atoms' spheres. Carriers count as free where over half of their orbital (or 35%, if that gives a whole number of them) lies on the host's few states nearest the edge, or nearly all on its nearest dozen, and the edge itself holds some. Two filled orbitals that share one such state evenly count as one. The plane waves reach 430 eV, with the PAW files C_GW, O_GW and Si_GW. Levels are from the doped cell's valence edge, and their ranges are over the k-points that were run. The dopant's own are the states with over a quarter of their weight on it, within the energies that were looked at. For these levels, an edge that isn't well defined is taken as the undoped cell's, aligned by the potential at the cores, or, in a cell with no free carriers or partly filled band, as its lowest empty level, if that is higher.", "known_error": "Which of a dopant's carriers are bound, and its own levels, weren't checked against measurements, and one dopant in a cell can't be a mixture of charge states. Mo on 6.25% of In₂O₃'s In sites has no free electrons here in HSE06, though measured Mo-doped films have 2 to 5×10²⁰ cm⁻³. In our tests on F in ZnO and Al in Si, a cutoff of 620 eV with finer grids moved the meta-GGAs' change of gap, Fermi level and mass by at most 1%. For Al in 54 atoms of Si, a finer k-mesh moved HSE06's by 3%, 1% and under 1%. The array's shape matters. For 147 dopants in two shapes of cell, scaled to one concentration, r²SCAN's change of gap differed by a median of 0.012 eV (28% of it), and for one in ten by over 0.04 eV, or more than its own size.", "HSE06, a screened hybrid": {"k_mesh": "2×2×2, shifted off Γ", "spin": "It was run without spin.", "outcome": "It gives no free carriers.", "undoped_gap_eV": 3.136, "conduction_edge": {"note": "It isn't well defined, since the dopant spreads its weight over levels that lie well apart.", "split_between": [{"shift_eV": 0.002, "weight_percent": 61}, {"shift_eV": 0.089, "weight_percent": 14}, {"shift_eV": 0.434, "weight_percent": 13}]}, "valence_edge": {"shift_eV": -0.045, "weight_kept_percent": 94, "on_the_dopant_percent": 0.6}, "gap_between_the_cell's_filled_and_empty_bands_at_the_k_points_run_eV": 2.022, "impurity_bands_in_the_gap": [{"mean_eV": 1.11, "range_eV": [0.95, 1.16], "filled_percent": 100, "on_the_dopant_percent": 17, "on_its_neighbours_percent": 38, "can_hold_electrons": 2}], "energies_looked_at_eV": [-1.2, 6.7]}, "r²SCAN, a meta-GGA": {"k_mesh": "4×4×4, shifted off Γ", "spin": "It was run without spin.", "outcome": "It gives no free carriers.", "undoped_gap_eV": 2.605, "conduction_edge": {"note": "It isn't well defined, since the dopant spreads its weight over levels that lie well apart.", "split_between": [{"shift_eV": 0.002, "weight_percent": 62}, {"shift_eV": 0.097, "weight_percent": 14}, {"shift_eV": 0.443, "weight_percent": 12}]}, "valence_edge": {"shift_eV": -0.042, "weight_kept_percent": 94, "on_the_dopant_percent": 0.7}, "gap_between_the_cell's_filled_and_empty_bands_at_the_k_points_run_eV": 1.537, "impurity_bands_in_the_gap": [{"mean_eV": 1.03, "range_eV": [0.86, 1.11], "filled_percent": 100, "on_the_dopant_percent": 18, "on_its_neighbours_percent": 37, "can_hold_electrons": 2}], "energies_looked_at_eV": [-1.2, 6.1]}, "TASK, a meta-GGA made for band gaps": {"k_mesh": "4×4×4, shifted off Γ", "spin": "It was run without spin.", "outcome": "It gives no free carriers.", "undoped_gap_eV": 2.955, "gap_change_eV": 0.075, "conduction_edge": {"shift_eV": 0.03, "weight_kept_percent": 80, "on_the_dopant_percent": 0.2, "split_between": [{"shift_eV": 0.003, "weight_percent": 63}, {"shift_eV": 0.134, "weight_percent": 17}, {"shift_eV": 0.498, "weight_percent": 10}]}, "valence_edge": {"shift_eV": -0.045, "weight_kept_percent": 94, "on_the_dopant_percent": 0.6}, "gap_between_the_cell's_filled_and_empty_bands_at_the_k_points_run_eV": 1.771, "conduction_band_at_the_level_that_one_electron_for_each_dopant_would_reach": {"slope_over_the_undoped_band's": 0.97, "at_each_pair_of_k_points": [0.99, 0.96], "with_only_the_seven_nearest_put_down_to_the_array": 0.96, "with_the_array's_own_slowing": 1.03, "weight_kept_percent": 68, "on_the_dopant_percent": 0.4, "on_the_replaced_atom_when_undoped_percent": 0.8}, "impurity_bands_in_the_gap": [{"mean_eV": 1.16, "range_eV": [0.99, 1.23], "filled_percent": 100, "on_the_dopant_percent": 18, "on_its_neighbours_percent": 37, "can_hold_electrons": 2}], "energies_looked_at_eV": [-1.2, 6.5], "notes": ["The cell's own gap is narrower than that between these edges, since other states lie between them."]}, "LAK, a meta-GGA made for gaps and bonding": {"k_mesh": "4×4×4, shifted off Γ", "spin": "It was run without spin.", "outcome": "It gives no free carriers.", "undoped_gap_eV": 3.008, "conduction_edge": {"note": "It isn't well defined, since the dopant spreads its weight over levels that lie well apart.", "split_between": [{"shift_eV": -0.006, "weight_percent": 61}, {"shift_eV": 0.092, "weight_percent": 15}, {"shift_eV": 0.418, "weight_percent": 12}]}, "valence_edge": {"shift_eV": -0.042, "weight_kept_percent": 94, "on_the_dopant_percent": 0.7}, "gap_between_the_cell's_filled_and_empty_bands_at_the_k_points_run_eV": 1.851, "conduction_band_at_the_level_that_one_electron_for_each_dopant_would_reach": {"slope_over_the_undoped_band's": 0.99, "at_each_pair_of_k_points": [1.01, 0.98], "with_only_the_seven_nearest_put_down_to_the_array": 0.98, "with_the_array's_own_slowing": 1.05, "weight_kept_percent": 73, "on_the_dopant_percent": 0.5, "mostly_in_its_shell": "p", "on_the_replaced_atom_when_undoped_percent": 0.7}, "impurity_bands_in_the_gap": [{"mean_eV": 1.12, "range_eV": [0.97, 1.19], "filled_percent": 100, "on_the_dopant_percent": 18, "on_its_neighbours_percent": 38, "can_hold_electrons": 2}], "energies_looked_at_eV": [-1.2, 6.6]}, "agreement": "The methods agree on the number of free carriers."}, "run_times": ["PBEsol relaxation of a doped cell in VASP, 12 runs (72 atoms): 262 to 690 s each on 8 vCPUs (AMD EPYC, Intel Xeon).", "r²SCAN relaxation of a doped cell in VASP, 10 runs (72 to 128 atoms): 406 to 2,162 s each on 32 vCPUs (AMD EPYC).", "r²SCAN relaxation of a doped cell in VASP (72 atoms): 862 s on 16 vCPUs (AMD EPYC).", "r²SCAN bands of the doped cell in VASP (128 atoms): 1,941 s on 32 vCPUs (AMD EPYC).", "r²SCAN stress of the doped cell in VASP (128 atoms): 2,382 s on 32 vCPUs (AMD EPYC).", "r²SCAN stress of the undoped cell in VASP (128 atoms): 677 s on 32 vCPUs (AMD EPYC).", "r²SCAN bands of the undoped cell in VASP (128 atoms): 882 s on 32 vCPUs (AMD EPYC).", "TASK bands of the doped cell in VASP (128 atoms): 1,879 s on 32 vCPUs (Intel Xeon).", "TASK bands of the undoped cell in VASP (128 atoms): 765 s on 32 vCPUs (AMD EPYC).", "LAK bands of the doped cell in VASP (128 atoms): 1,391 s on 32 vCPUs (Intel Xeon).", "LAK bands of the undoped cell in VASP (128 atoms): 744 s on 32 vCPUs (Intel Xeon).", "HSE06 bands of the doped cell in VASP (128 atoms): 7,474 s on 32 vCPUs (AMD EPYC).", "HSE06 bands of the undoped cell in VASP (128 atoms): 5,577 s on 32 vCPUs (AMD EPYC)."]}